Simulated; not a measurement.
{"formula": "BPSe4", "space_group": "I-4", "property": "dielectric response", "method": {"name": "r²SCAN perturbation theory, at 0 K", "program": "dft", "known_error": "In our tests against measurements, in r²SCAN, electronic permittivities of main-group and closed-shell compounds were typically 4% too high (65 crystals), and static ones under 20 were 4% off (85, mostly measured at room temperature)."}, "notes": ["The indices and the reflectance, at normal incidence, hold well below the gap and above the vibrations, and the polarisability is by Clausius and Mossotti's relation. A single permittivity is a mean over directions, and the single index and the reflectance follow from the mean electronic permittivity. The principal indices are listed lowest first, and the birefringence is their spread.", "Tensors have x along a and y in the plane of a and b, and a Born tensor is that of the atom at its site's listed position, with a row for each direction of the field.", "The listed frequencies are harmonic, at Γ and transverse, with each degenerate set given once. Stability away from Γ wasn't calculated.", "The static permittivity is for a cell that keeps its shape, so it leaves out any part from a piezoelectric strain.", "The remaining notes are on the crystal's structure and ground state.", "The gap in r²SCAN is typically 20 to 30% too narrow, by our tests."], "caution": "Some of these results are doubtful; see the notes after them.", "values": {"static_permittivity": 8.49, "electronic_permittivity": 7.02, "ionic_permittivity": 1.47, "refractive_index": 2.65, "principal_refractive_indices": [2.643, 2.652, 2.652], "birefringence": 0.009, "reflectance_below_the_gap": 0.204, "electronic_polarisability_Å3_per_formula_unit": 22.2, "static_permittivity_tensor": [[8.42, 0, 0], [0, 8.42, 0], [0, 0, 8.62]], "electronic_permittivity_tensor": [[7.03, 0, 0], [0, 7.03, 0], [0, 0, 6.98]], "born_charges_e": [{"site": "B", "mean": 1.66, "tensor": [[1.82, -0.96, 0], [0.96, 1.82, 0], [0, 0, 1.35]]}, {"site": "P", "mean": 2.52, "tensor": [[2.58, 1.12, 0], [-1.12, 2.58, 0], [0, 0, 2.42]]}, {"site": "Se", "mean": -1.05, "tensor": [[-0.85, -0.08, -0.25], [0, -1.35, -0.33], [-0.17, -0.04, -0.94]]}], "infrared_active_frequencies_cm-1": [80, 149, 167, 214, 358, 399, 508, 593], "permittivity_that_each_adds": [0.11, 0.25, 0.05, 0.01, 0.26, 0.53, 0.03, 0.23], "other_optical_frequencies_cm-1": [119, 194, 226], "highest_polar_longitudinal_frequency_cm-1": 609}, "structure": {"cell": {"a": 5.707, "c": 8.546}, "sites": [["B", "2a", 0, 0, 0], ["P", "2c", 0, 0.5, 0.25], ["Se", "8g", 0.2113, 0.234, 0.1181]], "relaxed_in": "r²SCAN", "starting_structure": "a calculated one from the Open Quantum Materials Database"}, "ground_state": {"method": "r²SCAN", "program": "dft", "energy_above_hull_meV_per_atom": 22, "magnetic_order": "none"}, "notes_on_the_results": {"notes": ["The k-mesh may be coarse for the vibrations. It wasn't refined further, since a small error in their forces would change the static permittivity by under 4%.", "Of the 1.47 that the ions add to the mean permittivity, 0.53 comes from the vibration at 399 cm⁻¹ (kinetic energy 80% P and 17% Se), 0.26 from that at 358 cm⁻¹ (70% P and 24% Se) and 0.25 from that at 149 cm⁻¹ (88% Se and 10% P). The lowest vibration that adds 0.1 or more is at 80 cm⁻¹ (98% Se), and adds 0.11. The polar vibrations' mean frequency, weighted by what each adds and taken over inverse squares, is 200 cm⁻¹.", "The lowest optical vibration's kinetic energy is 98% Se, and the highest one's 90% B."]}, "run_times": {"this_property": ["r²SCAN DFPT Γ-point phonons, permittivity and Born charges with their ground state (6 atoms, 5×5×5 k-mesh, further k-points of its own for the field's response): 13 s on 16 vCPUs (AMD EPYC)."]}}